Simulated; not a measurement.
{"formula": "MgIrB", "space_group": "P6_222", "property": "optical response and colour of a metal", "method": {"name": "r²SCAN", "program": "dft", "known_error": "In our tests on 21 metals, its reflectance near 633 nm missed the measured one by 4 percentage points in the median, but by 19 to 28 in copper, TiN and AuAl₂, and in an earlier test by 38 in VN."}, "notes": ["The spectrum is that of independent particles, without local fields or spin–orbit coupling. The free electrons' damping isn't calculated, but taken as 0.1 eV. The transitions between bands are smeared by 0.1 eV, and their lifetimes, which would smooth peaks and dips, are left out.", "A reflectance is a flat surface's at normal incidence, and the colour is that of its mirror reflection in daylight. They and ε are means over polarisations. The film is free-standing and has that mean ε, and the sunlight is AM1.5G. The sphere is far smaller than the wavelength, and a value for a range is a mean over photon energy.", "The lowest plasmon is taken as the first energy at which ε₁ rises through zero with an ε₂ under 2, or under 5 if that zero is sharp. The strongest peak of energy loss can lie far higher. Over 8 eV ε₁ often grazes zero, so the plasmon can be many eV wide, and another zero could have counted. Its energy hasn't been tested against measurement."], "structure": {"cell": {"a": 5.273, "c": 9.432}, "sites": [["Mg", "3a", 0, 0, 0], ["Mg", "3d", 0.5, 0, 0.5], ["Ir", "6f", 0.5, 0, 0.2109], ["B", "6i", 0.397, 0.794, 0]], "relaxed_in": "r²SCAN", "starting_structure": "a calculated one from the Materials Project"}, "values": {"unscreened_plasma_energy_of_free_electrons_eV": 2.06, "polarisation_of_plasmon_and_onset": "none, as they are those of the mean ε", "lowest_plasmon_eV": 20.62, "interband_onset_eV": null, "reflectance_percent": {"450 nm": 47, "550 nm": 48, "633 nm": 46, "650 nm": 45}, "permittivity_at_633_nm": {"ε1": 12, "ε2": 17}, "interband_ε2": {"0.5 eV": 56, "0.75 eV": 17, "1 eV": 11, "1.25 eV": 14, "1.5 eV": 17, "2 eV": 18, "3 eV": 16, "5 eV": 11}, "colour_CIELAB": {"L*": 74, "a*": 1, "b*": 0, "C*": 1}, "sunlight_absorbed_by_an_opaque_piece_percent": 53, "daylight_through_a_10_nm_film_percent": 25, "width_of_hyperbolic_range_eV": 0.0, "absorption_of_a_small_sphere_in_water_um2_per_um3": {"400 to 700 nm": 11, "700 to 1350 nm": 5.0}, "mean_interband_ε2_from_800_to_2500_nm": 18}, "ground_state": {"method": "r²SCAN", "program": "dft", "energy_above_hull_meV_per_atom": 0, "magnetic_order": "none"}, "notes_on_the_results": {"notes": ["The mean ε₁ first rises through zero at 0.23 eV, but with an ε₂ of 82 that is too damped to count as a plasmon. The lowest zero that is sharp, or has little loss, is the plasmon at 20.62 eV.", "Up to 8 eV, the mean ε₂ of the transitions between bands has a local peak of 18 at 2.1 eV. It is already over 1 at 0.3 eV, the lowest energy that is looked at, so no onset is given. A clear window, in which it stays under 1 just above the plasmon, is looked for only where the plasmon lies under 5 eV.", "At 633 nm, by axis, ε is 14 + 12i across c and 8.0 + 28i along c. Depending on the polarisation, it reflects 41% across c and 56% along c, a contrast of 14 points by the unrounded values.", "Between 0.5 and 5 eV, a small sphere of it in water absorbs with its most prominent peak at 0.96 eV, where its cross-section for each volume is 7.7 μm² per μm³ and ε is −0.84 + 8.8i for the polarisation that absorbs most. By 5 eV that cross-section has risen further, to 47. The sphere's plasmon needs ε₁ near −3.5 and a small ε₂.", "From 0.43 eV to 0.97 eV, ε₁ is negative for one polarisation and positive for another, and that is the widest of several such stretches. But to count as hyperbolic it has to be larger in size than ε₂ in both, and no such range is 0.05 eV wide. Within that stretch it comes nearest at 0.76 eV, where ε is −14 + 19i across c and 15 + 14i along c."]}, "run_times": {"this_property": ["r²SCAN single point with independent-particle optics (18 atoms, 320 k-points, 194 bands, k·p interpolation between the k-points): 1.9 min on 4 vCPUs (AMD EPYC)."]}}